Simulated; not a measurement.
{"film": "amorphous InGaZnO₄ of low density (4.75 g/cm³)", "defect": "an oxygen vacancy", "method": "Plane-wave PAW DFT in VASP 6.6.1, with the potentials In_d, Ga_d_GW, Zn, O and H, at 450 eV, in a periodic amorphous cell of about 72 metal atoms, made self-consistent at the one k-point (¼, ¼, ¼). Each run begins with a rough one in PBEsol, which in a charged cell gives a BRMIX warning, as it starts from neutral atoms. Every run is a single point at a structure that r²SCAN relaxed in our DFT code, in a cell that a learned potential had quenched. A defect's structure is a minimum from a search about one site. It needn't be the lowest there, nor its charge the stable one. The cell has one defect for about 100 O, and a uniform background cancels any charge. Its O are matched to the perfect film's by the least movement, which also names any vacant site, and a distance from the defect is from the nearest of that site and its H. r²SCAN and LAK are meta-GGAs, and HSE06 is a screened hybrid. A quadrupole coupling, as NMR sees it, is C_Q = eQV_zz/h, where V_zz is the largest principal value in size of the electric field gradient at the nucleus, with the atoms at rest and no spin. η is that tensor's asymmetry, from 0 to 1, and near 1 the sign of C_Q means little. Q is 2.85783 for ²H, −25.58 for ¹⁷O, 772 for ¹¹⁵In, 107 for ⁷¹Ga and 122 for ⁶⁷Zn, in mb (Pyykkö, Mol. Phys. 116, 1328, 2018), the last good to 8%. The cores are frozen, so their polarisation is left out. The atoms described are any H, any hydroxyl's O, the nearest metal to any H on metal and, where electrons are trapped, the nearby metal or pair of metals whose spheres gain most s electrons in r²SCAN. Beside an H, those must also match the metals that hold the electrons in our DFT code. If that leaves no O or no metal, the most changed one is added, which is that within 4 Å whose 1s level the defect moves most, up or down. In, Ga and Zn count as bonded to O within 2.65, 2.35 and 2.5 Å, and to H within 2.45, 2.2 and 2.25, and H to O within 1.3.", "film's_making": "The film is modelled by 8 cubic, periodic and stoichiometric cells of 168 atoms, with no surface and no hydrogen of their own. A learned potential cooled each from a melt, at 10 K/ps from 1,900 to 700 K, in a swollen box that it then released, which left it less dense, with wider voids. r²SCAN relaxed the cells to zero pressure, though a cube keeps a shear stress of about 1 GPa, and aged them: it put a vacancy (neutral, and +2) or a proton at each O, or a hydride beside each metal atom, relaxed, undid that and relaxed again, and kept any form that was over 0.04 eV lower with no O–O or metal–metal bond. A wider search can still find lower ones. A sputtered or ALD film isn't made so, and its structure may differ.", "known_errors": "Against PySCF's r²SCAN with all electrons in 11 small molecules, the gradients at In, Ga and Zn were on average 10 to 12% too small with the usual potentials, and 2 to 4% with semicore ones, which free the next s and p shells. With either they were about 4% too small at O, and 3% too large at H. In four cells of amorphous InGaZnO₄, semicore potentials raised In's by 10%, Ga's by 9% and Zn's by 4%. No value here is corrected for that. In five defects' cells with the usual potentials, a cutoff of 600 eV or four k-points moved an element's in r²SCAN by under 1% on average. No larger cell was tried, and no second code has repeated a film.", "lab_check": "Against seven measured couplings of Zn, Ga and O in crystalline oxides and hydroxides, r²SCAN's median miss was 20%, which misses our bar of 15%, LAK's 20% and HSE06's 18%. r²SCAN's were 20 to 26% too small at three Ga, 43% at the one Zn, and up to 17% too large at three O. With semicore potentials, which we tried afterwards, its median miss was 18%. We found none at In or H, or in a film.", "series": "Quadrupole couplings: oxygen vacancies in amorphous InGaZnO₄ of low density (4.75 g/cm³)", "cell": {"name": "cell 7, site 124", "atoms_with_no_defect": "In24 Ga24 Zn24 O96", "side_Å": 13.74, "film's_density_g/cm³": 4.75}, "charge": "+2", "metals_about_the_vacant_site_in_the_perfect_film": "In3Ga", "atoms_within_4_Å_of_the_defect_or_described_below,_by_their_numbers_in_this_cell,_xyz_in_Å": "the vacant site: 0.00 0.00 0.00; O 115: -1.44 -0.47 -0.44; In 0: -1.38 0.78 1.27; O 109: 0.42 0.38 2.09; Ga 40: -0.45 -1.40 -1.64; In 1: 1.54 1.34 -1.32; O 94: 0.93 -0.43 -2.45; O 143: 2.64 -0.20 -0.22; O 90: -0.18 2.51 -1.06; In 12: 2.07 -0.84 1.76; O 77: 0.26 -2.96 -1.07; O 125: -2.13 -1.47 2.04; O 72: 2.04 2.57 0.39; O 159: -0.78 2.93 1.54; O 136: 1.22 -2.80 1.67; Zn 71: -0.71 -2.87 1.94; In 14: -3.25 -1.42 0.23; Zn 49: 2.63 -1.32 -2.07; Ga 37: 0.45 3.57 0.35; O 97: -3.50 0.85 0.46; Zn 70: 1.01 1.75 3.24; O 138: -1.58 -1.62 -3.08", "about_this_form": ["A wider search in r²SCAN has since found a lower form at this site and charge."], "nuclei": [{"nucleus": "¹⁷O of atom 115", "is": "the most changed O within 4 Å", "neighbours_(and_how_many_O_each_metal_has)": "Ga at 1.81 Å (4 O), In at 2.12 Å (6 O), In at 2.15 Å (6 O)", "from_the_defect_Å": 1.58, "in_the_perfect_film": "Ga at 1.93 Å (5 O), Zn at 2.09 Å (4 O), Zn at 2.09 Å (4 O), In at 2.17 Å (6 O)", "moved_from_there_Å": 1.41, "in_the_perfect_film_in_r²SCAN": {"C_Q_MHz": 2.63, "η": 0.59}, "C_Q_MHz": {"r²SCAN": 5.23, "LAK": 4.84, "HSE06": 5.49}, "η": {"r²SCAN": 0.3, "LAK": 0.28, "HSE06": 0.32}}, {"nucleus": "⁷¹Ga of atom 40", "is": "the most changed metal within 4 Å", "neighbours": "O at 1.80, 1.81, 1.84 and 1.88 Å; nearest metal In at 2.99 Å", "from_the_defect_Å": 2.21, "in_the_perfect_film": "O at 1.83, 1.90, 1.93, 1.97 and 2.15 Å; nearest metal Zn at 2.90 Å", "moved_from_there_Å": 0.22, "in_the_perfect_film_in_r²SCAN": {"C_Q_MHz": 10.6, "η": 0.55}, "C_Q_MHz": {"r²SCAN": 11.7, "LAK": 11.7, "HSE06": 11.9}, "η": {"r²SCAN": 0.67, "LAK": 0.67, "HSE06": 0.68}}], "other_atoms_within_4_Å": {"columns": "the atom (and its neighbours), its distance from the defect in Å, C_Q in MHz in the perfect film in r²SCAN, the same here in r²SCAN, LAK and HSE06, and η here in r²SCAN", "rows": ["In 0 (6 O) 2.03 237 319 317 336 0.18", "O 109 (In2Zn) 2.17 2.72 4.70 4.22 4.97 0.37", "In 1 (5 O, was 6 O) 2.43 144 107 105 112 0.96", "O 94 (In2GaZn) 2.66 -2.34 -1.74 -1.61 -1.80 0.83", "O 143 (In2Zn2) 2.66 -3.58 -3.98 -3.81 -4.18 0.70", "O 90 (InGa2) 2.73 4.51 4.05 3.72 4.26 0.45", "In 12 (5 O) 2.84 -147 -118 -116 -124 0.66", "O 77 (In2Ga) 3.16 3.06 4.47 4.03 4.72 0.53", "O 125 (In2Zn2) 3.30 -3.08 -2.40 2.29 -2.56 0.97", "O 72 (InGa2) 3.30 3.81 4.57 4.19 4.78 0.52", "O 159 (In2Ga) 3.40 4.39 3.76 3.40 3.99 0.63", "O 136 (In2Zn2) 3.48 2.64 3.18 3.04 3.29 0.01", "Zn 71 (4 O) 3.53 -15.3 -18.0 -18.3 -18.7 0.84", "In 14 (6 O) 3.56 -223 -262 -259 -277 0.29", "Zn 49 (4 O) 3.60 21.0 -25.3 -25.6 -26.4 0.96", "Ga 37 (4 O) 3.62 -22.4 -25.0 -25.0 -26.3 0.96", "O 97 (In2GaZn) 3.63 -2.05 2.47 -2.41 2.53 0.98", "Zn 70 (3 O) 3.82 -51.5 -45.7 -45.5 -48.6 0.88", "O 138 (InGaZn, was In2GaZn) 3.82 2.29 4.55 4.13 4.82 0.47"]}, "run_times": ["r²SCAN ground state, with core levels and field gradients, in VASP, 2 runs (167 to 168 atoms): 931 to 976 s each on 16 vCPUs (AMD EPYC).", "LAK ground state, with core levels and field gradients, in VASP (167 atoms): 1,159 s on 16 vCPUs (AMD EPYC).", "HSE06 ground state, with core levels and field gradients, in VASP (167 atoms): 3,136 s on 16 vCPUs (AMD EPYC)."]}